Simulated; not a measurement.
{"formula": "YBC", "space_group": "C2/m", "property": "electric field gradients and quadrupole couplings", "method": {"name": "r²SCAN", "program": "dft", "known_error": "In our tests on 74 crystals, 83 quadrupole couplings of various elements lay typically 10% from the measured ones, and within 25% four times in five, though small ones can be far off."}, "notes": ["The gradients are for atoms at rest. Vzz is the tensor's principal value of largest size. A coupling is the size of eQVzz/h, for the isotope's tabulated quadrupole moment Q (Stone, IAEA, INDC(NDS)-0833, 2021)."], "caution": "Some of these results are doubtful; see the notes after them.", "structure": {"cell": {"a": 12.998, "b": 3.611, "c": 3.622, "beta": 96.07}, "sites": [["Y", "4i", 0.1511, 0, 0.2037], ["B", "4i", 0.4464, 0, 0.3687], ["C", "4i", 0.3363, 0, 0.2882]], "relaxed_in": "r²SCAN", "starting_structure": "a calculated one from the Alexandria database"}, "values": {"sites": {"Y": {"Vzz_1e21_V_per_m2": 3.45, "asymmetry": 0.01}, "B": {"Vzz_1e21_V_per_m2": -2.91, "asymmetry": 0.02, "Vzz_axis": "towards a neighbouring C", "isotope": "11B", "quadrupole_coupling_size_MHz": 2.85, "highest_NQR_line_MHz": 1.43}, "C": {"Vzz_1e21_V_per_m2": -2.99, "asymmetry": 0.05}}}, "ground_state": {"method": "r²SCAN", "program": "dft", "energy_above_hull_meV_per_atom": 26, "magnetic_order": "none"}, "notes_on_the_results": {"notes": ["By Löwdin's projections, B's p orbital along the axis of Vzz holds 0.98 electrons, and the two across it 0.76 each on average. These counts move charge from anions to cations, so they compare only between sites with like neighbours, and to about 0.03 electron. In our tests such counts followed large changes of a gradient, but not always those of about 10%.", "At Y and C, a coarser mesh of k-points may change the gradient by up to a quarter, or by 0.04 × 10²¹ V/m² where it is small."]}, "run_times": {"this_property": ["r²SCAN single point with electric field gradients, 2 runs (6 atoms): 9 s (2,250 k-points) and 13 s (5,100 k-points) on 16 vCPUs (AMD EPYC).", "r²SCAN single point (6 atoms, 1,080 k-points): 20 s on 4 vCPUs (AMD EPYC).", "Together these used 7.2 vCPU-minutes."]}}